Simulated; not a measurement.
{"formula": "AgRhTeO6", "space_group": "P-31c", "property": "altermagnetism and spin splitting", "method": {"name": "r²SCAN", "program": "dft", "known_error": "Its classing of a given order agreed with a second analysis for all 137 antiferromagnets in our tests, so it is as sure as the calculated order and structure."}, "notes": ["These values belong to the calculated collinear order, which may well not be the real one, and another order would have others.", "The values leave out spin–orbit coupling.", "The remaining notes are on the crystal's structure and ground state.", "Without a U, r²SCAN can turn an insulating oxide or halide with moments into a metal.", "The magnetic orders were compared without spin–orbit coupling, which is strong on Rh, and can change which is lowest.", "r²SCAN can give a metal moments that are too large, or that the real one lacks, and can choose the wrong order."], "caution": "The crystal's structure or ground state is in some doubt; see the notes after the results.", "values": {"is_altermagnet": false, "largest_spin_moment_within_a_sphere_μB": 0.49}, "structure": {"cell": {"a": 5.178, "c": 9.551}, "sites": [["Ag", "2b", 0, 0, 0], ["Rh", "2c", "1/3", "2/3", 0.25], ["Te", "2d", "2/3", "1/3", 0.25], ["O", "12i", 0.0029, 0.372, 0.6371]], "relaxed_in": "r²SCAN", "starting_structure": "a calculated one from the Alexandria database"}, "ground_state": {"method": "r²SCAN", "program": "dft", "energy_above_hull_meV_per_atom": 40, "magnetic_order": "antiferromagnetic"}, "notes_on_the_results": {"notes": ["In the calculated order, spins are parallel out to 5.18 Å, and opposed in all of the Rh–Rh pairs at 5.63 Å and in all at 7.65 Å. The real crystal's pattern can be another.", "It isn't an altermagnet, since an inversion takes one spin's atoms to the other's, which makes the two spins' bands the same at every k-point. None of the orders that were searched is one.", "The remaining notes are on the crystal's structure and ground state.", "A distortion to a lower symmetry strains the crystal by up to 2.1% and shifts atoms by up to 0.05 Å, which is averaged out in the structure that is given."]}}